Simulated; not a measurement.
{"step": "BHOC(CH3)(CHC(CH3)(O))* → BOC(CH3)(CHC(CH3)(O))* + H*", "face": "Mo(111)", "about": "Part of a network of reactions for the thermal atomic layer deposition of Mo on itself. The slab was cut from the crystal at rev-vdW-DF2's lattice (a = 3.149 Å), and is 9.7 Å thick, with its lowest 50% of atoms held. In rev-vdW-DF2 its surface energy is 8% above that of the lowest face that was tried, (110). In rev-vdW-DF2's tests of this slab with Cl, CO and an adatom, a finer k-mesh than the energies' moved an energy of adsorption by up to 0.03 eV (1.5%), a wider cell (where the site was the same) by 0.010 eV (0.6%), and more held layers by 0.06 eV (3.7%), where the percentages are of those energies' mean size.", "method": "Plane-wave PAW DFT in our DFT code. rev-vdW-DF2 made the structures and vibrations, from starts that learned potentials proposed, and r²SCAN+rVV10, optB88-vdW and RPBE are single points on those structures. optB88-vdW is close kin to rev-vdW-DF2, so their agreement shows little, and RPBE has no dispersion, so it binds large fragments too weakly. A star marks what is adsorbed. Each fragment is alone in its cell on a clean face, where a film that grows is crowded and rough. Energies are electronic, with no zero-point energy unless they say so. The slab is Mo84, with its lowest 42 atoms held, in a cell of 1.20 nm² by 27.5 Å, with a dipole correction. Its k-mesh is 2×2 shifted for structures and 3×3 shifted for energies, which are extrapolated from a Gaussian smearing of 0.2 eV. Each energy had a search for lower electronic states. rev-vdW-DF2's also tested for a magnet, and the other methods have spin only where it found one. Wavenumbers are with the slab held still, so by the reduced mass the stretch of a bond to one of its atoms is too low, by up to about half where that atom is much the lighter. Reactants and products are each at their lowest found, and apart, from runs that aren't among those timed here. Atoms count as bonded within 1.22 times the sum of their covalent radii plus 0.1 Å, and hollows of different stacking aren't told apart.", "search": "The learned potential PET-MAD began 18 scans and 40 guesses with the bonds half made, and refined the lowest, which it also tried at 24 other places. Another learned potential climbed from 32 copies of the lowest tops. DFT tried 3 of the lowest paths, and a lower one may exist. Moves between sites and conformers are taken to be faster than the step. One calculator jumped between all these structures, which is the likely cause of any warning on its trajectory's energy.", "known_errors": ["Against 15 barriers of small molecules on Ru, Rh, Ir and NiAl, derived from measurements (three are those of functionals that match molecular beams, one of them RPBE), the mean absolute error was 0.41 eV (46% of the mean size) in rev-vdW-DF2, 0.50 (55%) in r²SCAN+rVV10, 0.35 (39%) in optB88-vdW and 0.16 (18%) in RPBE. On average rev-vdW-DF2 put the 7 from the gas 0.56 eV (77%) too low, the 5 splittings on the surface 0.29 eV (31%) too low and the 3 recombinations 0.28 eV (22%) too high. In rev-vdW-DF2, 29 differences between them of over 0.2 eV (0.87 on average) were 58% off, and 86% had the right sign. So rev-vdW-DF2 missed our pass mark (0.2 eV and 25%, with differences under 50% off and 85% right in sign). RPBE met it. Trends between faces are barely tested. No measured case had a halogen, a precursor or a large ligand, or was on Mo or a silicide.", "A random 162 steps were searched again on PET-MAD alone, about three times as hard and from another seed. In rev-vdW-DF2 its top was over 0.1 eV lower (about 14% of a typical barrier) in 24, and that much higher in 11. Only 10 of the lower ones were converged saddles that lead to the products, and those were at most 0.5 eV lower.", "As a test of the program alone, VASP made r²SCAN+rVV10 single points on the same structures for 1099 steps of smaller fragments without spin. Its barriers differed from our DFT code's by a mean 0.004 eV (0.6% of their mean size), and by at most 0.03."], "outcome": "The top is a saddle that was converged on DFT's forces, with a negative curvature along its mode. DFT relaxations from its two sides gave the structures before and after it. Those could stop at 0.05 eV/Å, so either may be a shelf and no true minimum.", "top_above_the_reactants_eV": {"rev-vdW-DF2": 0.22, "r²SCAN+rVV10": 0.21, "optB88-vdW": 0.23, "RPBE": 0.18, "range": "0.05 eV, 24% of their mean size (0.02 eV without RPBE)"}, "reaction_energy_eV": {"rev-vdW-DF2": -0.06, "r²SCAN+rVV10": -0.09, "optB88-vdW": -0.08, "RPBE": -0.13, "range": "0.07 eV, of values near zero (0.03 eV without RPBE)", "signs": "agree"}, "rates": {"about": "By transition-state theory, at kT/h over the highest in free energy of the top and the two sides, with no tunnelling, diffusion or count of equivalent paths. Where two fragments meet, a constant is per site, and is to be multiplied by both coverages. The adsorbate's atoms vibrate harmonically on a rigid slab, with imaginary modes and those under 50 cm⁻¹ raised to that, which understates the entropy of what is loosely bound.", "°C": [200, 300, 400], "forward": {"rev-vdW-DF2_zero_point_change_to_the_top_eV": -0.1, "rev-vdW-DF2_prefactor_over_the_top_at_300_°C_per_s": "8.1e+12", "log10_rate_constant_per_s": {"rev-vdW-DF2": [11.5, 11.8, 12.0], "r²SCAN+rVV10": [11.6, 11.9, 12.1], "optB88-vdW": [11.5, 11.8, 12.0], "RPBE": [11.9, 12.2, 12.3], "range": [0.4, 0.4, 0.3], "range_without_RPBE": [0.1, 0.1, 0.1]}}, "backward": {"rev-vdW-DF2_zero_point_change_to_the_top_eV": -0.03, "rev-vdW-DF2_prefactor_over_the_top_at_300_°C_per_s": "6.5e+12", "log10_rate_constant_per_s": {"rev-vdW-DF2": [10.1, 10.6, 11.0], "r²SCAN+rVV10": [9.9, 10.5, 10.8], "optB88-vdW": [9.8, 10.4, 10.8], "RPBE": [9.8, 10.4, 10.8], "range": [0.3, 0.2, 0.2], "range_without_RPBE": [0.3, 0.2, 0.2]}}}, "in_rev-vdW-DF2": {"apart": {"BHOC(CH3)(CHC(CH3)(O))*": "B to 4 Mo; H to 1 Mo; O to 1 Mo (×2); C to 2 Mo (×2)", "BOC(CH3)(CHC(CH3)(O))*": "B to 4 Mo; O to 1 Mo (×2); C to 2 Mo; C to 1 Mo", "H*": "H to 2 Mo"}, "along_the_path": {"before": {"eV_against_the_top_on_the_structures_mesh": -0.24, "parting_B1–H2_Å": 1.32, "bonded": "B to 4 Mo; H to 1 Mo; O to 1 Mo (×2); C to 2 Mo (×2)"}, "top": {"eV_against_the_top_on_the_structures_mesh": 0.0, "parting_B1–H2_Å": 1.76, "bonded": "B to 4 Mo; H to 2 Mo; O to 1 Mo (×2); C to 2 Mo; C to 1 Mo"}, "after": {"eV_against_the_top_on_the_structures_mesh": -0.19, "parting_B1–H2_Å": 2.98, "bonded": "B to 4 Mo; H to 2 Mo; O to 1 Mo (×2); C to 2 Mo; C to 1 Mo"}}, "at_the_top": {"bonds_to_the_slab_Å": {"B1–Mo(s)": [2.24, 2.26, 2.45, 2.48], "H2–Mo(s)": [1.89, 2.08], "O3–Mo(s)": [2.29], "C4–Mo(s)": [2.24, 2.52], "C9–Mo(s)": [2.44], "O16–Mo(s)": [2.03]}, "own_bonds_Å": {"B1–O3": 1.42, "O3–C4": 1.48, "C4–C5": 1.52, "C4–C9": 1.5, "C9–C11": 1.41, "C11–C12": 1.5, "C11–O16": 1.31}, "bader_charge_e": -1.78, "bader_charges_e": {"B1": 0.37, "O3": -1.27, "C4": 0.07, "C5": 0.01, "C9": -0.24, "C11": 0.69, "C12": 0.02, "O16": -1.17}, "work_function_eV": {"clean": 4.27, "with_it": 3.9}, "d_band_centre_of_the_bonded_atoms_when_clean_eV": -0.16, "largest_move_of_a_slab_atom_Å": 0.14, "wavenumbers_cm-1": "544i 88 99 118 132 153 174 199 225 252 257 298 320 386 416 433 475 523 564 587 698 716 763 892 934 953 977 994 1045 1055 1138 1155 1299 1319 1339 1351 1384 1392 1400 1426 1447 2850 2896 2903 2925 2954 3035 3049", "structure_Å": "B1 0.00 0.00 0.62; H2 0.48 -1.63 1.07; O3 0.22 0.86 1.73; C4 1.33 1.85 1.66; C5 1.00 2.91 2.70; H6 1.78 3.68 2.72; H7 0.91 2.45 3.70; H8 0.03 3.41 2.48; C9 2.62 1.10 1.88; H10 2.47 0.14 2.41; C11 3.81 1.77 2.23; C12 4.91 1.12 3.00; H13 4.79 0.03 3.07; H14 4.95 1.55 4.01; H15 5.89 1.34 2.52; O16 3.99 3.04 1.94; Mo(s) 0.62 0.06 -1.56; Mo(s) -1.98 0.55 -0.72; Mo(s) -0.16 2.42 0.09; Mo(s) -1.08 -1.88 0.04; Mo(s) 1.46 -2.37 -0.62; Mo(s) 2.32 2.02 -0.64; Mo(s) 3.21 -0.41 0.06; Mo(s) 4.02 3.94 0.12"}}, "run_times": ["a search for a fragment's poses with the learned potential PET-MAD (100 atoms): 1,056 s on 16 vCPUs (AMD EPYC).", "a search for a step's saddles with the learned potential PET-MAD (100 atoms): 727 s on 16 vCPUs (AMD EPYC).", "rev-vdW-DF2 search for a saddle and its ends in our DFT code, with the learned potential PET-MAD choosing the steps (100 atoms): 2,215 s on 16 vCPUs (Intel Xeon).", "rev-vdW-DF2 relaxation of a slab in our DFT code (84 atoms): 71 s on 16 vCPUs (Intel Xeon).", "rev-vdW-DF2 single point on a slab in our DFT code, with a search for lower electronic states, 3 runs (84 to 100 atoms): 73 to 794 s each on 16 vCPUs (AMD EPYC, Intel Xeon).", "r²SCAN+rVV10 single point on a slab in our DFT code, with a search for lower electronic states, 2 runs (84 to 100 atoms): 220 to 326 s each on 16 vCPUs (AMD EPYC, Intel Xeon).", "optB88-vdW single point on a slab in our DFT code, with a search for lower electronic states, 2 runs (84 to 100 atoms): 70 to 173 s each on 16 vCPUs (AMD EPYC, Intel Xeon).", "RPBE single point on a slab in our DFT code, with a search for lower electronic states, 2 runs (84 to 100 atoms): 80 to 171 s each on 16 vCPUs (AMD EPYC, Intel Xeon).", "searches for saddles and their ends with a learned potential, and not DFT (100 atoms): 25 s on one shared H100.", "rev-vdW-DF2 force constants of an adsorbate by finite differences in our DFT code, 3 runs (100 atoms): 720 to 1,808 s each on 16 vCPUs (AMD EPYC, Intel Xeon)."]}